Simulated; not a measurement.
{"formula": "LiCaSnN", "space_group": "I4mm", "property": "Mössbauer parameters", "of": {"nucleus": "119Sn"}, "method": {"name": "r²SCAN", "program": "dft", "known_error": "In our tests its isomer shifts missed 27 measured ones by 0.12 mm/s on average, and its splittings were typically a quarter off, and too large for tin(II)."}, "notes": ["The parameters are for atoms at rest. Velocities are for the γ ray of 23.87 keV. The splitting has the sign of eQVzz, for the excited level's tabulated quadrupole moment Q of −132 mb (Stone, IAEA, INDC(NDS)-0833, 2021).", "The isomer shift is against CaSnO₃ or SnO₂, from the density at the nucleus by a straight line that is fitted to the measured shifts of 27 sites. How well it ranks similar crystals hasn't been tested.", "Spin–orbit coupling is left out, which can move the gradients at and beside Sn. In our tests it moved some heavy elements' by next to nothing, and Bi's in Bi₂Se₃ by over half."], "structure": {"cell": {"a": 3.56, "c": 11.003}, "sites": [["Li", "2a", 0, 0, 0], ["Ca", "2a", 0, 0, 0.3292], ["Sn", "2a", 0, 0, 0.6357], ["N", "2a", 0, 0, 0.8255]], "relaxed_in": "r²SCAN", "starting_structure": "a calculated one from the Alexandria database"}, "values": {"sites": {"Sn": {"isomer_shift_mm_per_s": 2.05, "quadrupole_splitting_mm_per_s": 1.1, "Vzz_1e21_V_per_m2": -13.2, "asymmetry": 0, "Vzz_axis": "along c (towards a neighbouring N)"}}}, "ground_state": {"method": "r²SCAN", "program": "dft", "energy_above_hull_meV_per_atom": 0, "magnetic_order": "none"}, "notes_on_the_results": {"notes": ["By Löwdin's projections, Sn's valence shell holds 1.43 s and 2.73 p electrons, of which the p orbital along the axis of Vzz holds 0.82 electrons, and the two across it 0.95 each on average. These counts move charge from anions to cations, so they compare only between sites with like neighbours, and to about 0.03 electron. In our tests an imbalance of under 0.2 electron followed the gradient poorly. In a few test crystals an s electron was worth about +3.6 mm/s of shift, and a p electron −0.4."]}, "run_times": {"this_property": ["r²SCAN single point with electric field gradients (4 atoms, 15,552 k-points): 21 s on 16 vCPUs (Intel Xeon).", "r²SCAN single point with electric field gradients (4 atoms, 6,561 k-points): 34 s on 4 vCPUs (Intel Xeon).", "r²SCAN single point (4 atoms, 3,087 k-points): 24 s on 4 vCPUs (Intel Xeon).", "Together these used 9.5 vCPU-minutes."]}}